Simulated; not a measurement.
{"formula": "C5H16NO5P", "space_group": "P-1", "property": "band gap", "method": {"name": "HSE06, without phonons or spin–orbit coupling, but for the values that name the coupling", "program": "dft", "known_error": "In our tests on crystals of molecules or rare-gas atoms, HSE06's gap was 2 to 4.6 eV narrower than our G₀W₀'s and 3.8 narrower than one measured band gap, though 0.3 above one edge of absorption."}, "structure": {"cell": {"a": 6.784, "b": 7.717, "c": 9.248, "alpha": 83.75, "beta": 71.42, "gamma": 74.46}, "sites": [["C", "2i", -0.0128, 0.3333, 0.1534], ["C", "2i", 0.0924, 0.2097, 0.3826], ["C", "2i", 0.1165, 0.1685, 0.0587], ["C", "2i", 0.2082, 0.5279, 0.6025], ["C", "2i", 0.2451, 0.823, 0.6421], ["H", "2i", 0.0242, 0.068, 0.0755], ["H", "2i", 0.0305, 0.2026, 0.5068], ["H", "2i", 0.0631, 0.2297, 0.8537], ["H", "2i", 0.0861, 0.4283, 0.1394], ["H", "2i", 0.0973, 0.4411, 0.6325], ["H", "2i", 0.158, 0.9552, 0.6884], ["H", "2i", 0.1548, 0.6008, 0.8814], ["H", "2i", 0.1675, 0.0761, 0.336], ["H", "2i", 0.206, 0.2943, 0.3457], ["H", "2i", 0.2625, 0.552, 0.4796], ["H", "2i", 0.3103, 0.8326, 0.5183], ["H", "2i", 0.2641, 0.1058, 0.0875], ["H", "2i", 0.3717, 0.7601, 0.6934], ["H", "2i", 0.3436, 0.4695, 0.6463], ["H", "2i", 0.4705, 0.6439, 0.9242], ["H", "2i", 0.4155, 0.1937, 0.8118], ["P", "2i", 0.3271, 0.6989, 0.1708], ["O", "2i", 0.0877, 0.7638, 0.242], ["O", "2i", 0.1757, 0.2276, 0.904], ["O", "2i", 0.3904, 0.7495, -0.0054], ["O", "2i", 0.4274, 0.8178, 0.2437], ["O", "2i", 0.4211, 0.5007, 0.1956], ["N", "2i", 0.0924, 0.7044, 0.6775]], "relaxed_in": "r²SCAN+rVV10", "starting_structure": "a measured one from the Crystallography Open Database"}, "values": {"band_gap_eV": 7.13, "gap_type": "direct", "valence_top_at": "Γ", "conduction_bottom_at": "Γ", "least_direct_gap_eV": 7.13, "band_gap_with_spin_orbit_eV": 7.13}, "ground_state": {"method": "r²SCAN+rVV10", "program": "dft", "energy_above_hull_meV_per_atom": 108, "band_gap_eV": 5.85, "magnetic_order": "none"}, "notes_on_the_results": {"notes": ["Spin–orbit coupling doesn't change the gap in r²SCAN on this structure, and so is taken not to change HSE06's.", "The remaining notes are on the crystal's structure and ground state.", "Its volume ends 7% smaller and its cell's b ends 7% shorter than in the measured structure from which it began. The calculation leaves out thermal and zero-point expansion."]}, "run_times": {"this_property": ["HSE06 single point with band energies (56 atoms, 12 k-points, bands at 6 k-points): 18 s on 16 vCPUs (AMD EPYC).", "r²SCAN single point, 2 runs (56 atoms): 7 s (24 k-points) and 17 s (100 k-points) on 16 vCPUs (AMD EPYC).", "r²SCAN single point with band energies, 2 runs (56 atoms, 24 k-points): 7 s (bands at 8 k-points) and 23 s (bands at 104 k-points) on 16 vCPUs (AMD EPYC).", "r²SCAN+SOC single point with band energies (56 atoms, 24 k-points, with a search for the band edges over many further k-points): 16 s on 16 vCPUs (AMD EPYC).", "Together these used 23 vCPU-minutes.", "Of these, the runs added for a study of the band edges with spin–orbit coupling (methods run: r²SCAN, r²SCAN+SOC) used 19 vCPU-minutes.", "A calculation may also rest on runs that weren't added for it."]}}